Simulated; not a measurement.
{"title": "The residual resistivity of Ni2Si (δ phase) with vacancies on sites of Si, 12.0 for each 100 of all its sites, which is 36% of its Si sites", "composition, at.%": {"Si": 24.3, "Ni": 75.7}, "the perfect crystal": "Ni2Si (δ phase), Pnma (62)", "series": ["The residual resistivity of Ni2Si (δ phase) with vacancies on sites of Si", "The residual resistivity of Ni2Si (δ phase) with defects, about 12 for each 100 of all the crystal's sites", "The residual resistivity of silicides with vacancies on sites of Si, about 12 for each 100 of all the crystal's sites"], "method": "The Kubo–Greenwood formula, summed by our own script on the levels and velocities of plane-wave PAW DFT in VASP 6.6.1, in PBEsol, r²SCAN and LDA, all on structures that PBEsol relaxed at 400 eV on 2×2×2 k-points. Each method has one self-consistent run on each cell, on 8 other inequivalent k-points, at 400 eV, with a Gaussian smearing of 0.1 eV and the PBE PAW datasets Si and Ni. The moments are collinear and began parallel, but were free to turn over, and no other magnetic order was tried. Each spin's resistivity is fitted alone, and the two are combined in parallel, as if no spin flipped. PBEsol comes first, since r²SCAN tends to overestimate metals' moments. Since weak moments are easily lost, each run's charge first settled without spin, and moments of 0.4 μB on each Ni then had 20 steps of plain mixing, before Pulay's. The atoms' relaxation lacked that care, and may have had smaller moments or none. The perfect crystal was run without spin. A periodic cell conducts perfectly by itself, so each one's conductivity, as a mean over directions, was summed with an added scattering rate η of 0.1 to 0.5 eV (a Lorentzian's half width), and fitted to 1/(ρ + aη) + cη. The result is the cells' mean ρ, and the extrapolation is our own. The atoms are at rest, so it leaves out phonons, as well as grain boundaries, surfaces, spin–orbit coupling and localisation beyond the cell.", "structures found by": "Three supercells of different shapes each had 64 Si and 128 Ni sites. In each, 23 random Si atoms were taken out. Each cell was shaken and relaxed on the learned potential PET-MAD, and PBEsol then relaxed its atoms and its cell. The disorder is frozen in, and wasn't annealed. We didn't calculate whether the crystal would hold so much, or would hold it in this form, so a real film may instead have other defects, clusters or a second phase.", "our tests": "We compared about 680 of our results with about 3 defects for each 100 sites, in PBEsol, with the dilute limit by another method and program, which they needn't match exactly. In hosts with ample carriers, about 530 defects with no spin gave a median of 0.99 times that limit, with four fifths between 0.78 and 1.22 times, and all between 0.3 and 2.5. Another 70 weak scatterers, whose limit is under 5 µΩ·cm, gave 0.8 to 2.3 times, and 34 that were run with spin 0.2 to 1.9. In semimetals and other hosts with few carriers, 46 gave 0.1 to 3.3 times. That leaves out the cases that we call unresolved and ten whose guests lay in another place, and no larger amount was compared. The functionals share these errors, so their spread is no bound on them.", "lab check": "This method narrowly passed its lab check on crystals. r²SCAN (or PBEsol, for three with moments) was off by a factor of 1.32 on average, where our limit for passing is 1.35, against the measured residual resistivities of 21 crystals with 2 to 26% of vacancies or solutes. It gave 0.6 to 1.3 times the measured value, but 3.5 times for one nitride whose perfect crystal is unstable. It put in the right order all ten pairs that differ only in amount, and whose measured values differ by over 20%. None had interstitials or exchanged atoms, and none was of NiAl, TiN, Ru, Mo, Rh or Ir.", "doubts": ["Its moments began parallel, and its electrons' spins never flip. Unaligned moments or spin–orbit coupling could raise the value. r²SCAN tends to overestimate metals' moments.", "Some of these results are doubtful; see the notes after them."], "results": {"PBEsol": {"the residual resistivity, in µΩ·cm": 103, "the same from each cell alone, µΩ·cm": [104, 103, 102], "the same from η of 0.2 to 0.6 eV, µΩ·cm": 106, "the same for each spin alone, along the starting moments and against them, as a mean over the cells with spin, µΩ·cm": [210, 210], "the same for the perfect crystal, which should give zero, µΩ·cm": 4.8, "states at the Fermi level, per eV and atom": 0.69, "the perfect crystal's states there": 0.49, "mean and largest size of an atom's moment, μB": [0.0, 0.08], "each cell's net moment and the sum of its atoms' moments' sizes, μB": [[0.0, 0.0], [0.0, 0.0]]}, "r²SCAN": {"the residual resistivity, in µΩ·cm": 106, "the same from each cell alone, µΩ·cm": [108, 106, 106], "the same from η of 0.2 to 0.6 eV, µΩ·cm": 109, "the same for each spin alone, along the starting moments and against them, as a mean over the cells with spin, µΩ·cm": [200, 220], "the same for the perfect crystal, which should give zero, µΩ·cm": 4.4, "states at the Fermi level, per eV and atom": 0.65, "the perfect crystal's states there": 0.46, "mean and largest size of an atom's moment, μB": [0.04, 0.73], "each cell's net moment and the sum of its atoms' moments' sizes, μB": [[6.7, 7.2], [5.7, 6.3], [4.8, 5.3]]}, "LDA": {"the residual resistivity, in µΩ·cm": 101, "the same from each cell alone, µΩ·cm": [102, 101, 101], "the same from η of 0.2 to 0.6 eV, µΩ·cm": 104, "the same for each spin alone, along the starting moments and against them, as a mean over the cells with spin, µΩ·cm": [200, 200], "the same for the perfect crystal, which should give zero, µΩ·cm": 4.8, "states at the Fermi level, per eV and atom": 0.68, "the perfect crystal's states there": 0.49, "mean and largest size of an atom's moment, μB": [0.0, 0.01], "each cell's net moment and the sum of its atoms' moments' sizes, μB": [[0.0, 0.0], [0.0, 0.0], [0.0, 0.0]]}}, "the methods' range, as % of their mean": 5, "the resistivity over the number of defects for each 100 of all the sites, µΩ·cm": {"PBEsol": 8.6, "r²SCAN": 8.8, "LDA": 8.4}, "each element's rough share of the states at the Fermi level within the atoms' spheres, in PBEsol, %": {"Si": 3, "Ni": 97}, "the relaxed cells, in PBEsol": {"density, g/cm³": 7.75, "the perfect crystal's density, g/cm³": 7.61, "swelling over the perfect crystal with as many sites, % by volume (unsure by 0.5 points or more)": -8.7, "the largest principal strain of any cell against the perfect crystal, at equal volumes, % (unsure by up to 2 points)": 2.9, "rms move of the atoms from their sites, Å": 0.38, "shortest and typical distance from an atom of the first element to the nearest of the second, Å": {"Si–Si": [2.71, 3.01], "Si–Ni": [2.16, 2.23], "Ni–Ni": [2.24, 2.39]}}, "the first cell": {"vectors, Å": [[-9.471, -3.636, -6.611], [-9.594, 3.679, 6.759], [0.029, 10.945, -6.671]], "atoms, Å": [["Si", -3.7, 10.1, -7.39], ["Si", -10.43, 4.62, 0.88], ["Si", -13.03, 4.39, 2.97], ["Si", -1.43, 2.73, -2.56], ["Si", -10.77, 8.33, -5.95], ["Si", -13.29, 8.23, -4.04], ["Si", -11.04, 10.14, -2.58], ["Si", -15.13, 4.52, 0.87], ["Si", -8.67, 2.69, -0.65], ["Si", -8.1, 0.9, -3.99], ["Si", -6.11, 2.83, -2.52], ["Si", -5.67, 0.98, 0.9], ["Si", -8.43, 11.87, -3.89], ["Si", -15.67, -0.84, -2.26], ["Si", -5.95, 4.64, -6.03], ["Si", -8.59, 6.67, -0.77], ["Si", -6.21, 6.43, -2.63], ["Si", -5.69, 4.6, 0.89], ["Si", -18.01, 2.81, -0.58], ["Si", -8.13, 4.51, 2.79], ["Si", -8.0, 8.27, -4.11], ["Si", -8.53, 2.74, -7.34], ["Si", -17.62, 4.62, -3.95], ["Si", -15.77, 6.49, -2.56], ["Si", -15.39, 8.18, -5.83], ["Si", -8.35, 6.38, -7.25], ["Si", -17.62, 8.39, -4.14], ["Si", -10.45, -2.72, -5.92], ["Si", -10.91, -0.99, -2.43], ["Si", -3.64, 6.39, -0.69], ["Si", -3.27, 4.62, -4.12], ["Si", -13.44, 2.59, -0.49], ["Si", -12.81, 0.95, -3.95], ["Si", -10.88, 2.82, -2.58], ["Si", -10.43, 11.57, 0.53], ["Si", -3.35, 8.36, -3.96], ["Si", -10.82, 6.44, -9.26], ["Si", -13.23, 6.44, -0.58], ["Si", -12.86, 4.54, -4.03], ["Si", -10.79, 6.29, -2.65], ["Si", -8.24, 10.03, -7.37], ["Ni", -9.84, 11.82, -1.66], ["Ni", -14.12, 2.68, 1.78], ["Ni", -12.29, 12.39, -2.42], ["Ni", -11.74, 2.8, 2.11], ["Ni", -10.61, 11.77, -4.14], ["Ni", -4.99, -0.93, -2.58], ["Ni", -12.6, 0.94, 0.91], ["Ni", -1.42, 9.94, -7.3], ["Ni", -9.71, 4.61, 5.4], ["Ni", -4.5, 2.83, -5.23], ["Ni", -2.53, 0.84, -1.76], ["Ni", -11.71, 6.26, 2.02], ["Ni", -10.42, 4.43, 3.17], ["Ni", -3.8, 2.77, -2.8], ["Ni", -12.76, 4.53, 0.6], ["Ni", -1.75, 2.8, -0.37], ["Ni", -9.82, 8.69, -0.91], ["Ni", -14.24, 10.06, -5.34], ["Ni", -12.04, 8.09, -1.97], ["Ni", -11.87, 9.85, -4.69], ["Ni", -10.22, 8.25, -3.63], ["Ni", -13.42, 10.06, -2.66], ["Ni", -12.94, 7.95, -6.25], ["Ni", -12.04, 10.24, -0.61], ["Ni", -4.91, 1.17, -1.3], ["Ni", -9.39, 2.43, -5.23], ["Ni", -7.34, 0.94, -1.82], ["Ni", -6.95, 2.83, -4.73], ["Ni", -5.7, 0.99, -3.69], ["Ni", -8.64, 2.89, -2.95], ["Ni", -7.74, 0.9, -6.2], ["Ni", -6.42, 2.82, -0.25], ["Ni", -14.43, 8.62, -7.82], ["Ni", -9.32, 2.77, 1.63], ["Ni", -7.16, 11.71, -2.07], ["Ni", -6.92, 2.62, 2.19], ["Ni", -5.08, 11.9, -3.57], ["Ni", -8.65, 2.77, 4.2], ["Ni", -7.94, 0.94, 0.58], ["Ni", -16.52, 9.97, -6.82], ["Ni", -4.9, 4.52, -1.33], ["Ni", -9.38, 6.63, -5.3], ["Ni", -7.32, 4.59, -1.85], ["Ni", -6.91, 6.35, -4.91], ["Ni", -5.53, 4.61, -3.79], ["Ni", -8.57, 6.23, -3.06], ["Ni", -8.31, 4.51, -5.86], ["Ni", -6.34, 6.36, -0.37], ["Ni", -14.47, 0.49, -0.74], ["Ni", -9.34, 6.72, 1.37], ["Ni", -16.77, 1.1, -1.64], ["Ni", -6.96, 6.31, 2.05], ["Ni", -15.05, 0.97, -3.44], ["Ni", -8.81, 6.4, 3.78], ["Ni", -8.05, 4.67, 0.49], ["Ni", -15.75, 2.6, -0.12], ["Ni", -4.94, 8.12, -1.25], ["Ni", -9.31, 9.96, -5.32], ["Ni", -7.34, 8.27, -1.88], ["Ni", -6.86, 10.26, -4.51], ["Ni", -5.64, 8.26, -3.83], ["Ni", -8.73, 9.98, -2.74], ["Ni", -7.42, 8.26, -6.28], ["Ni", -6.14, 10.08, -0.72], ["Ni", -14.47, 4.55, -1.34], ["Ni", -9.43, 9.63, 1.26], ["Ni", -16.83, 4.54, -1.81], ["Ni", -16.47, 6.56, -4.7], ["Ni", -15.23, 4.58, -3.74], ["Ni", -8.8, 2.83, -9.63], ["Ni", -7.38, 8.32, 0.51], ["Ni", -6.2, 2.68, -7.08], ["Ni", -14.37, 8.24, -1.27], ["Ni", -9.13, 6.21, -12.2], ["Ni", -7.32, 4.5, -8.34], ["Ni", -16.56, 10.63, -4.39], ["Ni", -15.42, 8.68, -3.47], ["Ni", -8.52, 6.39, -9.48], ["Ni", -8.16, 11.37, 0.1], ["Ni", -6.14, 6.43, -7.46], ["Ni", -9.59, 8.25, -7.92], ["Ni", -4.54, 2.83, 1.6], ["Ni", -12.13, 8.14, -8.65], ["Ni", -11.67, -1.11, -4.54], ["Ni", -9.78, 8.18, -10.47], ["Ni", -13.32, -0.8, -2.61], ["Ni", -3.31, 1.01, 0.59], ["Ni", -11.9, 10.02, -7.09], ["Ni", -9.66, 0.88, -8.05], ["Ni", -4.46, 6.38, -5.55], ["Ni", -2.51, 4.73, -1.93], ["Ni", -2.13, 6.51, -4.77], ["Ni", -10.5, 8.26, 2.92], ["Ni", -3.99, 6.44, -2.98], ["Ni", -12.2, 8.22, 0.54], ["Ni", -10.86, 2.74, -7.1], ["Ni", -9.84, 0.71, -1.11], ["Ni", -14.09, 2.94, -5.23], ["Ni", -12.18, 1.11, -1.69], ["Ni", -11.68, 2.7, -4.79], ["Ni", -10.43, 0.89, -3.62], ["Ni", -13.64, 2.8, -2.78], ["Ni", -12.59, 0.86, -6.16], ["Ni", -11.06, 2.72, -0.23], ["Ni", -9.7, 4.66, -8.02], ["Ni", -4.5, 10.04, -5.06], ["Ni", -11.97, 4.45, -8.55], ["Ni", -2.09, 10.26, -4.77], ["Ni", -10.26, 4.65, -10.49], ["Ni", -4.15, 9.99, -2.49], ["Ni", -3.04, 8.39, -6.14], ["Ni", -11.18, 6.4, -7.07], ["Ni", -9.71, 4.59, -1.45], ["Ni", -14.17, 6.04, -5.4], ["Ni", -12.11, 4.56, -1.81], ["Ni", -11.8, 6.53, -4.66], ["Ni", -10.25, 4.56, -4.1], ["Ni", -13.56, 6.34, -2.86], ["Ni", -12.33, 4.59, -6.19], ["Ni", -10.97, 6.41, -0.4], ["Ni", -4.66, 8.07, -7.88], ["Ni", -9.39, -0.66, -5.26], ["Ni", -7.05, 8.37, -8.86], ["Ni", -6.91, -1.15, -4.45], ["Ni", -14.7, 11.7, -3.64], ["Ni", -8.72, -0.89, -2.85], ["Ni", -17.64, 1.05, 0.75], ["Ni", -6.03, 10.09, -7.04]]}, "notes_on_the_results": {"doubts": ["In the relaxation up to 14% of a cell's atoms on sites moved by over 0.6 Å, so the lattice has partly rebuilt itself, and the name says only how it began.", "A relaxation stopped early, with forces of up to 0.20 eV/Å and pressures of up to 0.4 GPa."]}, "run_times": ["relaxations with the learned potential PET-MAD, and not DFT, 4 runs (169 to 192 atoms): 88 to 120 s each on 4 vCPUs (AMD EPYC).", "PBEsol test for moments, in VASP, 4 runs (169 to 192 atoms): 1,002 to 1,973 s each on 32 vCPUs (AMD EPYC, Intel Xeon).", "PBEsol relaxation, in VASP, 8 runs (169 to 192 atoms): 535 to 3,700 s each on 32 vCPUs (AMD EPYC, Intel Xeon).", "r²SCAN single point with optical matrix elements, in VASP, 6 runs (169 to 192 atoms): 2,034 to 7,225 s each on 32 vCPUs (AMD EPYC, Intel Xeon).", "PBEsol single point with optical matrix elements, in VASP, 6 runs (169 to 192 atoms): 1,201 to 5,949 s each on 32 vCPUs (AMD EPYC).", "LDA single point with optical matrix elements, in VASP, 6 runs (169 to 192 atoms): 1,294 to 6,090 s each on 32 vCPUs (AMD EPYC, Intel Xeon)."]}